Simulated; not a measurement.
{"formula": "Ge3As2Te6", "space_group": "R-3m", "property": "Raman spectrum", "method": {"name": "harmonic modes at Γ, from force constants by displacements in r²SCAN+rVV10, and Raman tensors by perturbation theory in r²SCAN, with Placzek's formula for a powder's areas at 532 nm and 300 K, off resonance", "program": "The DFT code, with our own scripts for the modes, their symmetries and their areas", "known_error": "In our tests on 40 insulators, half of 110 measured Raman lines were met within 1.4%, and nine in ten within 7%; none of those crystals had an imaginary mode at Γ."}, "notes": ["Strongest means of largest area. Widths aren't calculated, and a narrow line may stand taller.", "Only a few kinds of bond are examined in naming a mode's motion, so it may also stretch others.", "The values leave out spin–orbit coupling.", "The remaining notes are on the crystal's structure and ground state.", "The ground state's two gaps alone don't show whether spin–orbit coupling has inverted the bands.", "With spin–orbit coupling a gap in r²SCAN+rVV10 is usually too narrow, unless the bands are inverted, so it needn't be nearer the real one than the gap without."], "caution": "Some of these results are doubtful; see the notes after them.", "structure": {"cell": {"a": 4.131, "c": 60.477}, "sites": [["Ge", "3a", 0, 0, 0], ["Ge", "6c", 0, 0, 0.2754], ["As", "6c", 0, 0, 0.4499], ["Te", "6c", 0, 0, 0.086], ["Te", "6c", 0, 0, 0.1914], ["Te", "6c", 0, 0, 0.362]], "relaxed_in": "r²SCAN+rVV10", "starting_structure": "a calculated one from the Materials Project"}, "values": {"lines_allowed_by_symmetry": 10, "strongest_line_cm-1": null, "strongest_line_percent_of_area": null, "strongest_line_efficiency_1e-9_per_cm_per_sr": null, "total_efficiency_1e-9_per_cm_per_sr": null, "lines": [{"frequency_cm-1": 18, "symmetry": "Eg", "area_percent_of_strongest": null, "kinetic_energy_and_motion": "As 45%, Te 38%, Ge 17%"}, {"frequency_cm-1": 41, "symmetry": "A1g", "area_percent_of_strongest": null, "kinetic_energy_and_motion": "Te 70%, As 21%"}, {"frequency_cm-1": 71, "symmetry": "Eg", "area_percent_of_strongest": null, "kinetic_energy_and_motion": "Te 51%, Ge 38%"}, {"frequency_cm-1": 81, "symmetry": "Eg", "area_percent_of_strongest": null, "kinetic_energy_and_motion": "Te 63%, As 21%, Ge 15%; stretches As–Te and Ge–Te"}, {"frequency_cm-1": 91, "symmetry": "A1g", "area_percent_of_strongest": null, "kinetic_energy_and_motion": "Te 78%, Ge 16%"}, {"frequency_cm-1": 110, "symmetry": "Eg", "area_percent_of_strongest": null, "kinetic_energy_and_motion": "Te 100%"}, {"frequency_cm-1": 123, "symmetry": "A1g", "area_percent_of_strongest": null, "kinetic_energy_and_motion": "Te 100%"}, {"frequency_cm-1": 124, "symmetry": "Eg", "area_percent_of_strongest": null, "kinetic_energy_and_motion": "Te 48%, Ge 29%, As 23%; stretches Ge–Te and As–Te"}, {"frequency_cm-1": 161, "symmetry": "A1g", "area_percent_of_strongest": null, "kinetic_energy_and_motion": "Ge 72%, Te 27%; stretches Ge–Te"}, {"frequency_cm-1": 192, "symmetry": "A1g", "area_percent_of_strongest": null, "kinetic_energy_and_motion": "As 72%, Te 26%; stretches As–Te"}], "optical_modes_by_where_symmetry_allows_them": {"Raman": "5A1g + 5Eg", "infrared": "5A2u + 5Eu"}, "mean_electronic_permittivity": null}, "ground_state": {"method": "r²SCAN+rVV10", "program": "dft", "energy_above_hull_meV_per_atom": 34, "magnetic_order": "none"}, "notes_on_the_results": {"notes": ["In r²SCAN+rVV10 the crystal has almost no gap, so any laser would be in resonance.", "In r²SCAN+rVV10 the least direct gap is only 0.28 eV, under our limit of 0.7 eV, below which a response of third order depends strongly on the gap, and may not be converged. So the lines' areas, the permittivity and any longitudinal frequency are unsettled, and nothing that rests on them counts as a value.", "Its lines under 50 cm⁻¹ aren't counted among the strongest, in the shares or in the efficiencies. They lie close to the laser's own line, and their areas go nearly as the inverse square of an unsure frequency. As calculated, and in percent of the strongest line above 50 cm⁻¹, those areas are 208 at 18 and 48 at 41 cm⁻¹.", "By the unsettled areas, the line of largest area above 50 cm⁻¹, at 124 cm⁻¹ and of symmetry Eg, has an efficiency of 10595729 × 10⁻⁹ per cm and steradian, and 36% of the area of all the lines above 50 cm⁻¹. Together, they have 29845251 × 10⁻⁹ per cm and steradian.", "The line at 81 cm⁻¹ is 72% as strong as the strongest, so the calculation's error could make them change places.", "A spectrum might not resolve the strongest and the line at 123.1 cm⁻¹. As one line, they would have an efficiency of 12949711 × 10⁻⁹ per cm and steradian, but only vibrations that symmetry makes equal count as one line here.", "With a least direct gap of only 0.28 eV in r²SCAN+rVV10, the Raman strengths are rough, and in our test a gap of 1.2 eV gave ZnO the wrong strongest line. They grow fast as a gap narrows, so any error in the gap shows in them, and a laser of 2.33 eV that is near the real gap, or above it, gives other strengths, by resonance.", "An imaginary frequency means that in r²SCAN+rVV10 the crystal would distort along that vibration. Moving the atoms along the vibration at 84i cm⁻¹ would lower the space group to Cm or C2, or further, depending on how its components are combined.", "An imaginary mode, Eu at 84i cm⁻¹, isn't Raman-active, and so isn't among the lines.", "Its harmonic spectrum, by frozen waves, has a mode of 85i cm⁻¹ at Γ, so the crystal may distort at 0 K, and all of this is for the undistorted structure.", "The remaining notes are on the crystal's structure and ground state.", "In r²SCAN+rVV10, a gap as narrow as this crystal's is often half the real one, or less."]}, "run_times": {"this_property": ["r²SCAN+rVV10 finite-difference Γ-point phonons with their ground state (11 atoms, 169 k-points): 83 s on 16 vCPUs (AMD EPYC).", "r²SCAN DFPT Raman tensors and χ⁽²⁾ with their ground state (11 atoms, 49 k-points, 392-point k-mesh for the density and further k-points of its own for the field's response): 3.1 h on 16 vCPUs (AMD EPYC).", "Together these used 49 vCPU-hours."]}}